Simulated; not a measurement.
{"formula": "Sr2NbMoO6", "space_group": "C2/m", "property": "surface energy and band edges", "of": {"face": "(1 0 0)", "terminations": ["Sr2O2, with 2 O at 1.72 Å beneath it as cut", "2 O, with NbMo at 0.29 Å beneath it as cut"]}, "method": {"name": "r²SCAN+U (U = 2.7 eV on Mo) on a slab, with HSE06 for the band edges that are marked so", "program": "dft", "known_error": "Magnets with a gap are untested, and on ten faces of other crystals ionisation energies were on average 0.8 eV too low in r²SCAN and 0.4 eV off in HSE06, and up to 1.7 and 1.1 too low. No slab in those tests had a U."}, "notes": ["The slab was started in the crystal's magnetic order, and no other was tried at the face.", "The moments are sizes, for each element's outermost atoms, however deep those lie. Each is within a sphere whose radius is about 0.4 of its atom's shortest bond, so a change in that bond at the face changes the value by that alone.", "The cut breaks 24.5 Sr–O (2.62 to 3.10 Å), 3.1 Mo–O (2.10 Å) and 3.1 Nb–O (1.98 Å) bonds per nm², for the two new faces together.", "The slab's two sides differ, so its energy and stress are their means, and any pair of numbers is in the order of the terminations.", "With a U, the d or f electrons at a face may have several states, and no other was sought.", "The slab is bare and stoichiometric. A learned potential (PET-OMat) chose its cut and starting positions, from which r²SCAN+U relaxed it, with its middle held. A reconstruction may have been missed.", "The remaining notes are on the crystal's structure and ground state.", "A non-collinear magnetic order, of which none was calculated, may be lower.", "The gap in r²SCAN+U may be too narrow, but a U on Mo or W can also open a gap in a crystal that is really a metal.", "r²SCAN+U can choose the wrong magnetic order, or give one to a crystal that really has none."], "caution": "The crystal's structure or ground state is in some doubt; see the notes after the results.", "values": {"mean_surface_energy_J_per_m2": 1.31, "ionisation_energy_eV": [2.5, 4.13], "electron_affinity_eV": [0.89, 2.52], "ionisation_energy_hse06_eV": [2.27, 3.96], "electron_affinity_hse06_eV": [0.82, 2.52], "mean_tensile_surface_stress_averaged_over_directions_N_per_m": 1.5, "outer_atoms_move_out_from_slab_middle_A": [{"O": 0.03, "Sr": -0.16}, {"O": -0.16}], "moment_within_spheres_of_topmost_atoms_μB": [{"Mo": 1.62}, {"Mo": 1.57}], "their_moment_within_spheres_in_the_crystal_μB": [{"Mo": 1.63}, {"Mo": 1.63}]}, "structure": {"cell": {"a": 9.859, "b": 5.691, "c": 5.743, "beta": 125.45}, "sites": [["Sr", "4i", 0.25, 0, 0.7558], ["Nb", "2a", 0, 0, 0], ["Mo", "2d", 0, 0.5, 0.5], ["O", "4i", 0.2423, 0, 0.3087], ["O", "8j", 0.0356, 0.2443, 0.7937]], "relaxed_in": "r²SCAN+U (U = 2.7 eV on Mo)", "starting_structure": "a calculated one, made by putting other elements into a structure from the Materials Project or the Crystallography Open Database and relaxing it with the learned potential PET-OMat", "slab": {"atoms": 100, "thickness_A": 20.1, "surface_cell": {"a": 8.07, "b": 8.1, "gamma": 89.5}}}, "ground_state": {"method": "r²SCAN+U", "program": "dft", "energy_above_hull_meV_per_atom": 0, "magnetic_order": "antiferromagnetic"}, "notes_on_the_results": {"notes": ["The remaining notes are on the crystal's structure and ground state.", "The lowest calculated mixture of competing phases rests on the fitted energy of Mo, with which that metal's compounds are usually off by 0.1 eV for each of its atoms, and seldom by over 0.3. Alloys and other metal-rich compounds of Mo are left out in r²SCAN+U, and one of them might lower the mixture.", "In its magnetic order, a distortion shifts atoms by up to 0.04 Å, which is averaged out in the structure that is given."]}, "run_times": {"this_property": ["The learned potential PET-OMat, first guess at the structure, which DFT may not use (20 atoms): 11 s on 4 vCPUs (AMD EPYC).", "The learned potential PET-OMat, screening and relaxations of candidate slabs, 4 runs: from 60 s (at most 96 atoms, 1 face) to 12 min (at most 200 atoms, 3 faces) on 16 vCPUs, summing to 19 min.", "r²SCAN+U single point, 19 runs (spin-polarised): from 10 s (20 atoms, 54 k-points) to 8.0 min (100 atoms, 12 k-points, cell with vacuum) on 16 vCPUs, summing to 38 min.", "r²SCAN+U single point (100 atoms, 60 k-points, spin-polarised, cell with vacuum): 10 min on 32 vCPUs (AMD EPYC).", "r²SCAN+U relaxation in a fixed cell, 6 runs (spin-polarised, cell with vacuum): from 56 s (40 atoms, 9 k-points, 6 steps) to 3.9 min (100 atoms, 6 k-points, 11 steps) on 16 vCPUs (AMD EPYC), summing to 11 min.", "r²SCAN+U single point with band energies, 4 runs (spin-polarised): from 9 s (20 atoms, 36 k-points, bands at 1 k-point) to 9.2 min (100 atoms, 12 k-points, bands at 22 k-points, cell with vacuum) on 16 vCPUs, summing to 19 min.", "HSE06 single point with band energies (20 atoms, 36 k-points, bands at 3 k-points, spin-polarised): 39 s on 16 vCPUs (AMD EPYC).", "PBEsol+U single point (20 atoms, 12 k-points, spin-polarised): 8 s on 4 vCPUs (AMD EPYC).", "HSE06 single point (20 atoms, 36 k-points, spin-polarised): 3.5 min on 16 vCPUs (AMD EPYC).", "HSE06 single point, 3 runs (spin-polarised, cell with vacuum): from 2.9 min (60 atoms, 4 k-points) to 5.1 min (60 atoms, 6 k-points) on 16 vCPUs, summing to 11 min.", "Together these used 33 vCPU-hours.", "These runs were for 5 cuts of its faces together."]}}